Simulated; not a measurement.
{"formula": "LaNbO4", "space_group": "C2/c", "property": "point defect", "of": {"defect": "La on Nb's site"}, "method": {"name": "HSE06 supercell at one k-point, with the atoms held where r²SCAN left them after a search in PBEsol, and corrected for its size", "program": "VASP 6.6.1, with our DFT code for the band gap and the permittivities, and pydefect 0.10.1 for the correction", "known_error": "This sort of defect wasn't checked systematically, but donors' levels deeper than 0.1 eV were 0.3 eV from measured ones on average, and anion vacancies' 0.5 eV; it binds localised holes less deeply than our study in r²SCAN, by up to 2 eV in the widest gaps."}, "notes": ["Charges from +2 to −2 were calculated, in a supercell of 60 atoms whose images lie 10.3 Å apart. There, at one mean-value k-point, away from Γ, VASP relaxed 17 defect structures with PBEsol, and then, with r²SCAN, the best at each charge that the defect held. A relaxation stops, often at its first step in the second functional, once it is predicted to gain under 4 meV more in the first or 8 meV in the second, and that gain is counted. One that runs out of steps may have up to 50 meV left. The size correction (after Kumagai and Oba) uses a static permittivity of 14 to 41 by axis.", "VASP then ran HSE06 on six of the defect's structures and on the perfect cell, with the atoms held. Those are the states that were stable in r²SCAN or might become so, and the hybrid hasn't tested any other charge. The valence-band top is the perfect cell's highest level, moved by r²SCAN's step from its k-point to the true top, and the gap of 5.4 eV is HSE06's by our DFT code.", "Where La has a partly filled d or f shell, its levels are less sure, since its structures and spins are r²SCAN's, and a hybrid too can misplace such a shell.", "In such a compound of Nb, HSE06's gap may be too wide as well as too narrow, and the levels' depths err with it.", "The remaining notes are on the crystal's structure and ground state.", "In a wide-gap oxide of Ti, V, Nb, Ta, Mo or W, the gap in r²SCAN is typically 0 to 15% below the measured edge of absorption, by our tests."], "caution": "Some of these results are doubtful; see the notes after them.", "values": {"host_band_gap_eV": 5.37, "stable_charges": [2, 0, -2], "further_charges_may_be_stable": true, "transition_levels": [{"charges": "+2/0", "above_valence_band_eV": 1.11, "below_conduction_band_eV": 4.26}, {"charges": "0/-2", "above_valence_band_eV": 1.18, "below_conduction_band_eV": 4.19}]}, "structure": {"cell": {"a": 7.401, "b": 11.563, "c": 5.241, "beta": 131.53}, "sites": [["La", "4e", 0, 0.1287, 0.25], ["Nb", "4e", 0, 0.6069, 0.25], ["O", "8f", 0.1497, 0.2949, 0.6602], ["O", "8f", 0.2386, 0.4665, 0.179]], "relaxed_in": "r²SCAN", "starting_structure": "a measured one from the Crystallography Open Database"}, "ground_state": {"method": "r²SCAN", "program": "our DFT code", "energy_above_hull_meV_per_atom": 0, "magnetic_order": "none"}, "notes_on_the_results": {"notes": ["As the Fermi level rises through the gap, the defect's charge goes from +2 to 0, then −2. (+2/0) lies 1.11 eV above the valence-band top and 4.26 eV below the conduction-band bottom. It takes more than one electron at once, but there the charge +1 lies 0.10 eV higher, so near that a negative U isn't shown. (0/−2) lies 1.18 eV above the valence-band top and 4.19 eV below the conduction-band bottom. It takes more than one electron at once, but there the charge −1 lies 0.01 eV higher, so near that a negative U isn't shown.", "Counting from the valence-band top, the study from r²SCAN's energies, in the same gap, has (+2/−1) unsettled at 0.96 eV; (−1/−2) at 1.35 eV. That study's energy at a charge of −1 isn't plain r²SCAN's, whose self-interaction tends to spread a carrier. The trapped hole's energy is taken from its orbital, as calculated in the same structure without that carrier.", "At a charge of −2, it has 7 O at 2.29 to 2.79 Å, where Nb had 6 O at 1.85 to 2.60 Å. At a charge of 0, it has 6 O at 2.19 to 2.63 Å, where Nb had 6 O at 1.85 to 2.60 Å, and one O atom has moved 2.3 Å off its site. At a charge of +2, it has 6 O at 2.21 to 2.47 Å, where Nb had 6 O at 1.85 to 2.60 Å, and one O atom has moved 2.1 Å off its site.", "At a charge of +2, HSE06 leaves a force of 1.3 eV/Å, net of any in the perfect cell, on an atom, so that state might gain up to some tenths of an eV by relaxing. With self-interaction taken out, the study in r²SCAN traps a hole 1.35 eV from the valence-band top, at a charge of −1. Methods can differ by half an eV or more on such a carrier, even on one structure.", "This La has no valence electron left to give once the defect's charge is −2, so at 0 and +2 the further holes are on the host's atoms, some of which may have formed a new bond. Only the nearest neighbours are listed, so longer bonds may be left out."]}, "run_times": {"this_property": ["Our DFT code, r²SCAN single point (12 atoms, 60 k-points): 9 s on 4 vCPUs (AMD EPYC).", "Our DFT code, HSE06 single point with band energies (12 atoms, 32 k-points, bands at 6 k-points): 83 s on 16 vCPUs (AMD EPYC).", "Our DFT code, r²SCAN single point with band energies (12 atoms, 128 k-points, bands at 4 k-points): 12 s on 4 vCPUs (AMD EPYC).", "Our DFT code, r²SCAN DFPT Γ-point phonons, permittivity and Born charges with their ground state (12 atoms, 60 k-points, further k-points of its own for the field's response): 13 s on 16 vCPUs (AMD EPYC).", "Our DFT code, r²SCAN DFPT Γ-point phonons with their ground state (12 atoms, 224 k-points): 48 s on 16 vCPUs (Intel Xeon).", "pydefect, finite-size charge corrections, 30 runs: 2 to 4 s each on 4 vCPUs, summing to 71 s.", "Its runs, timed or not, include those on the perfect crystal, and the semilocal search for the defect's structures."]}}